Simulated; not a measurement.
{"formula": "Ti2O3", "space_group": "R-3c", "property": "the elastic constants, and the bulk, shear and Young's moduli", "method": {"name": "small strains, starting from the crystal as relaxed in RPBE", "program": "our DFT code", "run_in": "RPBE", "as_run": ["Our DFT code strained the relaxed crystal, in RPBE."], "in_general": "The cell is strained slightly along each independent direction, its atoms are relaxed, and the elastic constants are read from the stresses, in the ground state's own method and magnetic order. The moduli are Hill's means for a dense polycrystal at 0 K. They say how a perfect crystal gives at first, and nothing of when it yields or breaks. Our DFT code, VASP or ABINIT gives the forces and stresses, and our own scripts fit the constants to them. Outside our DFT code they also relax the atoms, and they correct VASP's stress for its cutoff."}, "notes": ["Our DFT code strained the relaxed crystal, in RPBE."], "structure": {"cell": {"a": 5.147, "c": 14.088}, "sites": [["Ti", "12c", 0, 0, 0.1553], ["O", "18e", 0.3126, 0, 0.25]], "relaxed_in": "RPBE", "starting_structure": "a measured one from the Crystallography Open Database"}, "values": {"bulk_modulus_in_GPa": 196, "shear_modulus_in_GPa": 84, "Young's_modulus_in_GPa": 221}, "notes_on_the_results": {"notes": ["Elastic constants in GPa (atoms relaxed under strains of about 2%, x along a and y in the plane of a and b): C₁₁ = 310, C₁₂ = 138, C₁₃ = 145, C₃₃ = 288, C₄₄ = 89.0, C₁₄ = −4.8.", "A polycrystal, by Hill's mean: bulk modulus 196 GPa, shear modulus 84.3 GPa, Young's modulus 221 GPa, Poisson's ratio 0.31."]}, "run_times": {"this_calculation": ["Our DFT code, RPBE relaxation in a fixed cell for the elastic constants, 4 runs (10 atoms, 13×13×13 k-mesh): from 42 s (5 steps) to 74 s (6 steps) on 16 vCPUs, summing to 3.9 min."]}}